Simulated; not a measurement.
{"formula": "Sc2Br3Cl", "space_group": "C2/m", "property": "band gap", "method": {"name": "HSE06, without phonons or spin–orbit coupling", "program": "dft", "known_error": "We have no test on such magnets, and in our tests on 44 magnetic insulators of 3d metals HSE06 missed the measured gap by 0.7 eV on average."}, "notes": ["The least direct gap is taken within one spin.", "HSE06's band edges were sought on its k-mesh, at points where the ground state's bands lie at or near their edges, and where its own levels pointed to a narrower gap. So a place that symmetry doesn't fix is usually taken from those bands, and is only rough.", "Coordinates of k are in the reciprocal axes of the conventional cell.", "The remaining notes are on the crystal's structure and ground state.", "r²SCAN+rVV10 can choose the wrong magnetic order, or give one to a crystal that really has none."], "values": {"band_gap_eV": 0.79, "gap_type": "between opposite spins", "valence_top_at": "near k = (0.79, 0.11, −0.3)", "conduction_bottom_at": "near k = (0.79, 0.11, −0.3)", "least_direct_gap_eV": 0.89, "least_direct_gap_at": "near k = (0.79, 0.11, −0.3)", "sizes_of_the_largest_moments_within_atomic_spheres_μB": {"Sc": 0.55}}, "structure": {"cell": {"a": 15.229, "b": 3.678, "c": 12.675, "beta": 119.17}, "sites": [["Sc", "4i", 0.2468, 0, 0.1049], ["Sc", "4i", 0.2495, 0, 0.6053], ["Br", "4i", 0.133, 0, 0.2252], ["Br", "4i", 0.3925, 0, 0.5346], ["Br", "4i", 0.3923, 0, 0.0415], ["Cl", "4i", 0.1527, 0, 0.7353]], "relaxed_in": "r²SCAN+rVV10", "starting_structure": "a calculated one from the Alexandria database"}, "ground_state": {"method": "r²SCAN+rVV10", "program": "dft", "energy_above_hull_meV_per_atom": 15, "band_gap_eV": 0.36, "magnetic_order": "ferrimagnetic"}, "notes_on_the_results": {"notes": ["The valence top is in the spin of the positive moments, and the conduction bottom in the other.", "The remaining notes are on the crystal's structure and ground state.", "Its opposed Sc moments are equal, as in an antiferromagnet, and it counts as ferrimagnetic only because no symmetry relates their sites."]}, "run_times": {"this_property": ["HSE06 single point with band energies (12 atoms, 36 k-points, bands at 6 k-points, spin-polarised): 80 s on 16 vCPUs (Intel Xeon)."]}}